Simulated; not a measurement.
{"formula": "AgAm2Cl8", "space_group": "C2/m", "property": "magnetic ground state among collinear orders", "method": {"name": "r²SCAN+rVV10", "program": "dft", "known_error": "On compounds of Ce, Yb and the actinides in our tests, it told rightly whether a magnet has a net moment or is an antiferromagnet in 29 of 41, and gave moments to 30 of 43 that have no magnetic order."}, "notes": ["The moments are spins alone, and a site's is that within a sphere whose radius is about 0.4 of its atom's shortest bond.", "A label such as Cl1 counts that element's sites, in the structure's order.", "The values with spin–orbit coupling rest on a further run, with no atom moved and the spins started along c. All the others leave it out.", "The polarisation is averaged over about 0.1 eV.", "Nearly all the compounds of Am from which the hull is built are copies of like elements' compounds, so a missing competing phase is likelier than usual.", "A partly filled 5f shell has several states in r²SCAN, and a calculation can end in one that is up to 0.1 eV per atom above the lowest, with another gap and another ranking of the magnetic orders. In our tests against measurement, r²SCAN bound trivalent americium too weakly, by about 0.8 eV for each Am atom, and tetravalent by 0.4. So it can make americium divalent where it really isn't.", "The moments on americium are the spins alone, without the orbital moment. In trivalent americium, the usual kind, the orbital moment cancels the spin, so americium may really have no moment.", "Without a U, r²SCAN+rVV10 can turn an insulating oxide or halide with moments into a metal.", "r²SCAN+rVV10 can give a metal moments that are too large, or that the real one lacks, and can choose the wrong order."], "caution": "Some of these results are doubtful; see the notes after them.", "values": {"magnetic_order": "ferrimagnetic", "kind_of_order_is_decided_in_this_method": false, "net_moment_μB_per_formula_unit": 11.0, "magnetisation_T": 0.49, "site_moments_μB": {"Ag": -0.31, "Am": 5.73, "Cl1": -0.09, "Cl3": -0.03, "Cl4": -0.25}, "spin_polarisation_at_fermi_level_percent": 100, "whole_band_gap_of_the_insulating_spin_eV": 3.25, "with_spin_orbit": {"sizes_of_spin_moments_μB": {"Ag": 0.29, "Am": 5.5, "Cl": {"from": 0.02, "to": 0.22}}, "net_spin_moment_μB_per_formula_unit": 10.66}, "without_it_on_the_same_k_points": {"sizes_of_spin_moments_μB": {"Ag": 0.31, "Am": 5.73, "Cl": {"from": 0.02, "to": 0.25}}, "net_spin_moment_μB_per_formula_unit": 11.0}, "list_of_orders": [{"order": "parallel spins on Am with Ag opposed", "energy_meV_per_magnetic_atom": 0}, {"order": "spins opposed in none of the Am–Am pairs at 3.99 Å, none at 4.74 Å, all at 4.97 Å and all at 6.75 Å", "energy_meV_per_magnetic_atom": 3.3}, {"order": "spins opposed in none of the Am–Am pairs at 3.99 Å, all at 4.74 Å, none at 4.97 Å and all at 6.75 Å", "energy_meV_per_magnetic_atom": 7.4}, {"order": "spins opposed in none of the Am–Am pairs at 3.99 Å, none at 4.74 Å, none at 4.97 Å and all at 6.75 Å", "energy_meV_per_magnetic_atom": 10.0}, {"order": "spins opposed in all of the Am–Am pairs at 3.99 Å, half at 4.74 Å, half at 4.97 Å and none at 6.75 Å", "energy_meV_per_magnetic_atom": 45}]}, "structure": {"cell": {"a": 17.318, "b": 3.992, "c": 7.607, "beta": 81.56}, "sites": [["Ag", "2a", 0, 0, 0], ["Am", "4i", 0.3158, 0, 0.7184], ["Cl", "4i", 0.0974, 0, 0.4552], ["Cl", "4i", 0.1725, 0, 0.0161], ["Cl", "4i", 0.2946, 0, 0.3393], ["Cl", "4i", 0.4835, 0, 0.8005]], "relaxed_in": "r²SCAN+rVV10", "starting_structure": "a guess, made by putting other elements into another crystal's structure, with its cell estimated from like compounds, by learned potentials and a fit to DFT's volumes"}, "ground_state": {"method": "r²SCAN+rVV10", "program": "dft", "energy_above_hull_meV_per_atom": 28}, "notes_on_the_results": {"notes": ["By their coarse meshes of k-points, the list's energies can be several meV off.", "The crystal's relaxation moved far from the starting structure.", "The crystal's strongest bonds, judged by their lengths, formed layers before its relaxation, and now form a three-dimensional network.", "The magnetic order is undecided, since the lowest states are too close to rank with confidence. One of them has opposed spins and no net moment, and the values are for another.", "This is the lowest state found from 20 collinear starts. The list's distances and energies, per Am, are from rougher runs with fewer k-points, on the structure relaxed from parallel spins. With the full k-points, and relaxed only where that promised a gain, the best other state whose large spins aren't parallel lies 3.4 meV per Am higher. The list leaves out further states, from +13.1 up.", "It is a half-metal, with its gap in the minority spin. r²SCAN puts the filled 5f levels of americium too high and the empty ones too low, which can close a gap, and then makes its magnetic order and spin polarisation unreliable.", "Spin–orbit coupling takes the ground state's density of states at the Fermi level from 0.40 to 0.92 per eV per atom. So large a change may come from a sharp peak, and is then unreliable."]}}